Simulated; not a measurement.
{"formula": "Mn2Rh4GaGe", "space_group": "R-3m", "property": "magnetic moments under pressure", "method": {"name": "r²SCAN, from cells of slightly less and more volume with the shape and atoms relaxed, at 0 K", "program": "dft", "known_error": "In our tests of r²SCAN on three strongly magnetic metals, the net moment's fall with pressure was within 12% of the measured one in two of them, but three times too small in YFe₂, and in 29 crystals whose d ln m/d ln V was 1 or more, another meta-GGA found no magnetic order in half, and typically differed by a factor of two in the rest."}, "notes": ["The remaining notes are on the crystal's structure and ground state.", "r²SCAN can give a metal moments that are too large, or that the real one lacks, and can choose the wrong order."], "structure": {"cell": {"a": 4.261, "c": 20.856}, "sites": [["Mn", "6c", 0, 0, 0.2515], ["Rh", "6c", 0, 0, 0.1261], ["Rh", "6c", 0, 0, 0.3764], ["Ga", "3a", 0, 0, 0], ["Ge", "3b", 0, 0, 0.5]], "relaxed_in": "r²SCAN", "starting_structure": "a guess, made by putting other elements into another crystal's structure, and relaxing or resizing it with learned potentials"}, "values": {"log_moment_slope_with_log_volume": 0.25, "hydrostatic_bulk_modulus_GPa": 204}, "ground_state": {"method": "r²SCAN", "program": "dft", "energy_above_hull_meV_per_atom": 0, "magnetic_order": "ferromagnetic"}, "notes_on_the_results": {"notes": ["With 2% less and more volume (steps of 0.02 in ln V), and the shape and atoms relaxed, in the same magnetic order, the pressure changes by +4.29 and −3.88 GPa, which is a bulk modulus of 204 GPa. Each 1% of volume changes a by 0.33% and c by 0.34%.", "The integral of the spin density's size, which is 1.24 μB per atom, changes by −0.51% when squeezed and by +0.50% when stretched, so d ln m/d ln V is 0.25. The net moment changes by −0.029 and +0.028 μB per formula unit."]}, "run_times": {"this_property": ["r²SCAN relaxation in a fixed cell, 5 runs (8 atoms, 864 k-points, spin-polarised): from 13 s (1 step) to 20 s (3 steps) on 16 vCPUs (AMD EPYC), summing to 85 s."]}}